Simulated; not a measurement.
{"formula": "ScMnGe", "space_group": "P-62m", "property": "orbital make-up of the electronic states", "method": {"name": "r²SCAN, with Löwdin's projections of the states", "program": "our DFT code", "known_error": "In our tests on 61 crystals, our DFT code and VASP agreed within 0.05 eV on a centre and 1 point on a share nine times in ten, but another choice of orbitals often changes a share by 10 to 60% of itself, and typically moves a centre by 0.1 eV, or by 0.3 for an early metal's d and 0.7 for a metal's p."}, "notes": ["Our DFT code projects the states on free atoms' orbitals, made orthogonal by Löwdin's method, and our own script averages over energy, so counts and shares are approximate.", "A shell's centre is the mean energy of the middle 80% of its filled states, over all its element's atoms, and its marks are the means around their 10% and 90% points. Its count includes its share of the bonds, so a formally empty shell has one too.", "Energies are from the Fermi level, and states are counted down to −12 eV, or −17 for Sc 3d, Ge 4s and Ge 4p. A shell may have gaps between its marks, so its centre is a mean and needn't be a level. Weight in a distant band can pull a mark far out, and the centre too.", "Densities of states are of both spins, and are converged to about 5%, except beside narrow peaks and in dips. Those at the Fermi level are averaged over about 0.1 eV, so beside a steep edge they take in its tail.", "The rest of the states lies in shells that aren't named, such as most elements' outer s, or in no orbital, as between the atoms. Most metals' empty p shells aren't projected on, so their neighbours' counts and shares take in part of that weight.", "The d shell of Sc is wide enough to take in part of the neighbours' states, so its weight in the filled states and at the Fermi level can be too high.", "The remaining notes are on the crystal's structure and ground state.", "r²SCAN can give a metal moments that are too large, or that the real one lacks, and can choose the wrong order.", "r²SCAN's large moments on Mn made several metals' volumes over 5% too large in our tests."], "caution": "The crystal's structure or ground state is in some doubt; see the notes after the results.", "values": {"filled_shells": {"Sc 3d": {"electrons_per_atom": 1.9, "centre_eV": -2.11, "lower_mark_eV": -6.1, "upper_mark_eV": -0.4}, "Mn 3d": {"electrons_per_atom": 5.6, "centre_eV": -3.07, "lower_mark_eV": -4.4, "upper_mark_eV": -1.1}, "Ge 4s": {"electrons_per_atom": 1.4, "centre_eV": -9.33, "lower_mark_eV": -10.2, "upper_mark_eV": -6.3}, "Ge 4p": {"electrons_per_atom": 3.6, "centre_eV": -3.1, "lower_mark_eV": -5.1, "upper_mark_eV": -1.3}}, "states_at_the_fermi_level_per_eV_per_atom": 0.61, "mean_states_per_eV_per_atom_in_ranges_from_the_fermi_level": {"−1.5 to 0 eV": 0.48, "−0.3 to 0 eV": 0.44, "0 to 0.3 eV": 0.81, "0 to 1.5 eV": 0.79}, "shares_at_the_fermi_level_percent": {"Sc 3d": 45, "Mn 3d": 39, "Ge 4p": 6, "the rest": 10}, "states_at_the_fermi_level_per_eV_per_atom_of_its_element": {"Sc 3d": 0.82, "Mn 3d": 0.73, "Ge 4s": 0.009, "Ge 4p": 0.11}}, "structure": {"cell": {"a": 6.726, "c": 3.965}, "sites": [["Sc", "3f", 0.4185, 0, 0], ["Mn", "3g", 0.7582, 0, 0.5], ["Ge", "1a", 0, 0, 0], ["Ge", "2d", "1/3", "2/3", 0.5]], "relaxed_in": "r²SCAN", "starting_structure": "a calculated one from the Materials Project"}, "ground_state": {"method": "r²SCAN", "program": "our DFT code", "energy_above_hull_meV_per_atom": 0, "magnetic_order": "antiferromagnetic"}, "notes_on_the_results": {"notes": ["Within 1.5 eV of the Fermi level the density of states, per eV and atom and averaged over about 0.1 eV, is highest (1.16) at the upper end of that range. Within 1.5 eV of the Fermi level it is lowest (0.30) at −0.95 eV.", "The remaining notes are on the crystal's structure and ground state.", "In its magnetic order, a distortion strains the crystal by up to 0.4% and shifts atoms by up to 0.03 Å, which is averaged out in the structure that is given."]}, "run_times": {"this_property": ["Our DFT code, r²SCAN single point with density of states (18 atoms, 162 k-points, 1,020-point k-mesh for the density of states, spin-polarised): 3.4 min on 16 vCPUs (AMD EPYC)."]}}